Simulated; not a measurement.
{"formula": "Ag2IrCl6", "space_group": "R-3", "property": "magnetic ground state among collinear orders", "method": {"name": "r²SCAN+rVV10", "program": "The DFT code, and the DFT code for spin–orbit coupling, in r²SCAN's locally collinear form", "known_error": "On oxides and halides that come out as metals without a U in our tests, it told rightly whether a magnet has a net moment or is an antiferromagnet in 25 of 44, and gave moments to 32 of 38 that have no magnetic order. Its competing phases and elements may have used any of our builds. Put on one zero, their energies agreed within 0.13 meV per atom in nine of ten, but about one magnetic run in fifty ended in another state."}, "notes": ["The moments are spins alone, and a site's is that within a sphere whose radius is about 0.4 of its atom's shortest bond. That holds only a third to three quarters of a 4d or 5d ion's spin.", "The values with spin–orbit coupling rest on a further run, with no atom moved and the spins started along c. All the others leave it out.", "Without a U, r²SCAN+rVV10 can turn an insulating oxide or halide with moments into a metal.", "The magnetic orders were compared without spin–orbit coupling, which is strong on Ir, and can change which is lowest.", "r²SCAN+rVV10 can give a metal moments that are too large, or that the real one lacks, and can choose the wrong order."], "caution": "Some of these results are doubtful; see the notes after them.", "structure": {"cell": {"a": 6.571, "c": 16.032}, "sites": [["Ag", "6c", 0, 0, 0.3163], ["Ir", "3a", 0, 0, 0], ["Cl", "18f", 0.0252, 0.3033, 0.0829]], "relaxed_in": "r²SCAN+rVV10", "starting_structure": "a calculated one, made by putting other elements into a structure from the Materials Project or the Crystallography Open Database and relaxing it with the learned potential PET-OMat"}, "values": {"magnetic_order": "ferromagnetic", "kind_of_order_is_decided_in_this_method": true, "net_moment_μB_per_formula_unit": 0.97, "magnetisation_T": 0.056, "site_moments_μB": {"Ag": 0.1, "Ir": 0.31, "Cl": 0.06}, "spin_polarisation_at_fermi_level_percent": -72, "with_spin_orbit": {"sizes_of_spin_moments_μB": {"Ir": 0.04}, "net_spin_moment_μB_per_formula_unit": 0.07}, "without_it_on_the_same_k_points": {"sizes_of_spin_moments_μB": {"Ir": 0.31}, "net_spin_moment_μB_per_formula_unit": 0.96}, "list_of_orders": [{"order": "parallel spins", "energy_meV_per_magnetic_atom": 0}, {"order": "spins opposed in all of the Ir–Ir pairs at 6.55 Å", "energy_meV_per_magnetic_atom": 5.2}, {"order": "no moments", "energy_meV_per_magnetic_atom": 11.5}]}, "ground_state": {"method": "r²SCAN+rVV10", "program": "The DFT code, and the DFT code for spin–orbit coupling, in r²SCAN's locally collinear form", "energy_above_hull_meV_per_atom": 0}, "notes_on_the_results": {"notes": ["By their coarse meshes of k-points, the list's energies can be several meV off.", "The polarisation is averaged over about 0.1 eV, and is negative since it favours the minority spin.", "This is the lowest state found from 18 collinear starts. The list's distances and energies, per Ir, are from rougher runs with fewer k-points, on the structure relaxed from parallel spins. With the full k-points, and relaxed only where that promised a gain, the best other state lies 8.1 meV per Ir higher.", "The majority spin has a gap of 2.38 eV, with the Fermi level within 0.05 eV of its lower edge.", "Its states at the Fermi level have no value with spin–orbit coupling, since the ground state and the further runs with it and without it don't all have the same net moment, which may or may not be the coupling's doing.", "The run with the coupling was started afresh, and also from larger moments. The starts ended within 0.1 meV per atom of each other, and the first is given. The spins' common axis was held where it started, and another may be lower in energy.", "With spin–orbit coupling, Ir's spin density can point many ways within each atom, and r²SCAN has no unique form for that. The run with it takes the locally collinear form, which follows the spin's direction at each point. The gap and Ir's spin can depend strongly on that choice, and on the code. The projected form, which is the DFT code's default and takes only the spin along one axis, tends to give narrower gaps, and the multicollinear form wider ones. None is known to be the most accurate.", "The integral of the spin density's size, whatever its direction, is 0.80 μB per formula unit with the coupling and 1.01 without it."]}}